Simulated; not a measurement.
{"formula": "Sc6Mg2N", "space_group": "Fm-3m", "property": "orbital make-up of the electronic states", "method": {"name": "r²SCAN, with Löwdin's projections of the states", "program": "our DFT code", "known_error": "In our tests on 61 crystals, our DFT code and VASP agreed within 0.05 eV on a centre and 1 point on a share nine times in ten, but another choice of orbitals often changes a share by 10 to 60% of itself, and typically moves a centre by 0.1 eV, or by 0.3 for an early metal's d and 0.7 for a metal's p."}, "notes": ["Our DFT code projects the states on free atoms' orbitals, made orthogonal by Löwdin's method, and our own script averages over energy, so counts and shares are approximate.", "A shell's centre is the mean energy of the middle 80% of its filled states, over all its element's atoms, and its marks are the means around their 10% and 90% points. Its count includes its share of the bonds, so a formally empty shell has one too.", "What a shell has below the lowest energy that is counted, as in the 2s bands of N, O and F, is left out, so its count can be short.", "Energies are from the Fermi level, and states are counted down to −12 eV. A shell may have gaps between its marks, so its centre is a mean and needn't be a level. Weight in a distant band can pull a mark far out, and the centre too.", "Densities of states are of both spins, and are converged to about 5%, except beside narrow peaks and in dips. Those at the Fermi level are averaged over about 0.1 eV, so beside a steep edge they take in its tail.", "The rest of the states lies in shells that aren't named, such as most elements' outer s, or in no orbital, as between the atoms. Most metals' empty p shells aren't projected on, so their neighbours' counts and shares take in part of that weight.", "The d shell of Sc is wide enough to take in part of the neighbours' states, so its weight in the filled states and at the Fermi level can be too high."], "structure": {"cell": {"a": 9.136}, "sites": [["Sc", "24e", 0.2423, 0, 0], ["Mg", "8c", 0.25, 0.25, 0.25], ["N", "4a", 0, 0, 0]], "relaxed_in": "r²SCAN", "starting_structure": "a calculated one from the Alexandria database"}, "values": {"filled_shells": {"Sc 3d": {"electrons_per_atom": 1.9, "centre_eV": -1.1, "lower_mark_eV": -4.0, "upper_mark_eV": -0.2}, "N 2p": {"electrons_per_atom": 4.3, "centre_eV": -4.69, "lower_mark_eV": -5.2, "upper_mark_eV": -3.1}}, "states_at_the_fermi_level_per_eV_per_atom": 0.67, "mean_states_per_eV_per_atom_in_ranges_from_the_fermi_level": {"−1.5 to 0 eV": 0.85, "−0.3 to 0 eV": 0.94, "0 to 0.3 eV": 0.97, "0 to 1.5 eV": 1.1}, "shares_at_the_fermi_level_percent": {"Sc 3d": 92, "the rest": 7}, "states_at_the_fermi_level_per_eV_per_atom_of_its_element": {"Sc 3d": 0.92, "N 2p": 0.022}}, "ground_state": {"method": "r²SCAN", "program": "our DFT code", "energy_above_hull_meV_per_atom": 33, "magnetic_order": "none"}, "notes_on_the_results": {"notes": ["Within 1.5 eV of the Fermi level the density of states, per eV and atom and averaged over about 0.1 eV, is highest (2.17) at the upper end of that range. Within 1.5 eV of the Fermi level it is lowest (0.50) at the lower end of that range."]}, "run_times": {"this_property": ["Our DFT code, r²SCAN single point with density of states (9 atoms, 7×7×7 k-mesh, 13×13×13 k-mesh for the density of states): 20 s on 4 vCPUs (AMD EPYC)."]}}